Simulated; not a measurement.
{"formula": "ZnInGaO4", "crystal": "ordered InGaZnO4", "space_group": "R3m", "property": "how much a point defect lowers the lattice thermal conductivity", "of": {"defect": "H on O's site", "site": "3a (0, 0, 0.3548)", "charge": 1, "unpaired_electrons": 0, "guest's_distance_from_that_site_in_r²SCAN_Å": 0.39, "masses_amu": {"H": 1.0, "O": 16.0}, "1e20_per_cm3_as_percent_of_the_atoms": 0.12}, "series": ["Defects on O's site in ordered InGaZnO4, at a charge of +1, as scatterers of heat", "H on O's site in ordered InGaZnO4, at each charge, as a scatterer of heat", "H on O's site in different crystals, at a charge of +1, as a scatterer of heat"], "method": {"programs": "VASP 6.6.1 for the forces, phono3py 4.13 for three-phonon scattering and the Boltzmann equation, FourPhonon 1.3 for four-phonon scattering, and our own scripts for the sum over the three lowest branches, isotope scattering (by Tamura's formula), relaxations, force constants and T-matrix", "steps": ["The defect's spin and starting structure were taken from a separate search of ours in VASP, among several structures. By that search's energies in r²SCAN, set against HSE06's band edges, this is its stable charge for Fermi levels from 0 to 3 eV above the valence-band top, in a gap of 3.03 eV.", "It was relaxed in r²SCAN in supercells of 63 and 175 sites, and from r²SCAN's structure in HSE06 and in PBEsol in 63, each at that method's own lattice constants, in a uniform background charge. Its distances and stretching constants are given for the large supercell in r²SCAN, and for the small one in the other two.", "In each of those, force constants were calculated for the guest and its first neighbours, and for any far-moved or spin-bearing atoms and their neighbours, by moves of ±0.02 Å, with symmetry used for equivalent atoms. In r²SCAN's small supercell that was done for the nearest 18 atoms, out to about the second neighbours, and every method takes the outer ones' part from there. HSE06 and PBEsol take the change from the small supercell to the large one from r²SCAN. Further out, to about 9 Å, the change in the force constants comes from the defect's strain and the pure crystal's third-order constants.", "Each phonon's rate of scattering is the T-matrix's, which holds to all orders for one defect in an endless crystal (after Mingo and others, 2010). It's averaged over the defect's orientations, multiplied by the concentration, and added to the phonon's other rates. A rate that is given for a frequency is a weighted mean over the phonons within about 12% of it, each scaled to it as the fourth power (or within about 20% and as the square, for the pure crystal's). So near a sharp resonance it can be far from the rate at that very frequency. Mass and bonds interfere, so their separate parts don't add up to the whole. A resonance here is a frequency at which one scattering channel's phase shift rises through an odd multiple of π/2, where that channel scatters as strongly as it can. It may be sharp or very broad, and is counted only if the shift goes on by at least 0.1π before it falls back. The shifts are found with the crystal's spectrum smoothed over about 0.2% of its highest frequency, so a resonance that needs a sharper feature of that spectrum, such as a flat band's edge, isn't counted. In 200 tests on coarser grids of frequencies and wavevectors, 96% gave the same result within 3%. In the others the lowest resonance moved by up to 60%, or was found on only one grid.", "The pure crystal was relaxed in each method, at 0 K and with no thermal expansion. HSE06's was relaxed in r²SCAN with the hybrid's change in the forces and stress added, as found in a supercell of 63 atoms.", "Its harmonic force constants come from moving each atom by ±0.02 Å, in r²SCAN in a supercell of 224 atoms. HSE06's and PBEsol's are those, plus the method's own difference from r²SCAN in 63 atoms. Each supercell has one k-point, away from Γ, and a cutoff of 420 eV. The dipoles' long-range part has VASP's Born charges in PBEsol, and the electronic permittivity in r²SCAN from our DFT code. It's multiplied by 1.07 in HSE06 and 0.89 in PBEsol, as fitted to their distant force constants.", "Its third- and fourth-order constants were fitted to the forces in small, randomly shaken supercells, in r²SCAN and in PBEsol. HSE06 has no fit of its own. It takes r²SCAN's, with the third order multiplied by 0.97, the ratio of the two methods' cubic forces in one shaken supercell.", "The conductivity is the lattice's alone, with three-phonon, four-phonon and natural isotope scattering, and is a mean over directions unless one is named. Relaxation times were summed over a mesh of 4,761 wavevectors, except in the three lowest branches, which our own script summed over 6,000 distinct ones that crowd towards Γ. There the three- and four-phonon rates are interpolated, with the three-phonon ones near Γ calculated on meshes two and four times as fine. For longer waves than were calculated, both are taken to fall as the square of the frequency. What the full solution of the Boltzmann equation adds to the relaxation times' result was taken from a mesh of 729 wavevectors, and the tunnelling between branches was added."], "known_error": "This method missed our pass mark against measurements at 300 K. For 11 impurities that give few free carriers, r²SCAN's added thermal resistivity is typically off by a factor of 1.6, either way, where the mark was 1.5. The worst three are off by 2.5 to 3, and the conductivity itself typically by 22%. Of 21 pairs of their samples that differ clearly, 15 are in the right order. A twelfth impurity gave no result. No oxide is in that check. It's much worse for dopants that give free carriers. For five in Si, 3C-SiC and GaN, the measured added resistivity is typically four times r²SCAN's, and can be far more, probably because the carriers' own scattering is left out. So these values aren't those of a crystal with that many free carriers. The change in the force constants is cut off beyond the nearest atoms, in every method alike. Against r²SCAN's own forces for a frozen sound wave, on ten dopants, that put the bonds' part of the scattering off by about 10% in the middle of the acoustic band, and by a typical factor of 1.5 (2.7 at worst) at the lowest frequencies tested, either way. Against published calculations of 12 defects, r²SCAN's added resistivity is within 40% for nine. For three shallow dopants it's about two to four times smaller than theirs, which we haven't explained."}, "results": {"r²SCAN": {"mean_conductivity_at_300_K_without_free_carriers_W_per_m_K": {"pure": 24.6, "1e17 per cm³": 24.6, "1e18 per cm³": 24.6, "1e19 per cm³": 23.9, "1e20 per cm³": 20.4, "1e21 per cm³": 13.8}, "defects_per_cm3_that_lower_it_by": {"a tenth": 4.4e+19, "half": "over 1e21"}, "with_1e20_defects_per_cm3": {"fall_at_300_K_percent": 17, "added_thermal_resistivity_at_300_K_m_K_per_kW": 8.3, "conductivity_at_300_K_with_part_of_the_scattering_W_per_m_K": {"the change of mass alone": 24.5, "the change of the bonds alone": 20.4}, "other_conductivities_W_per_m_K": {"across c, at 300 K": {"pure": 27.8, "with_defects": 22.6}, "along c, at 300 K": {"pure": 18.2, "with_defects": 16.2}, "at 200 K": {"pure": 43.5, "with_defects": 33.4}, "at 400 K": {"pure": 17.2, "with_defects": 14.9}, "at 600 K": {"pure": 10.6, "with_defects": 9.63}, "with boundaries that limit free paths to 20 nm, at 300 K": {"pure": 5.76, "with_defects": 4.94}, "with boundaries that limit free paths to 100 nm, at 300 K": {"pure": 10.4, "with_defects": 8.16}, "with boundaries that limit free paths to 1000 nm, at 300 K": {"pure": 17.0, "with_defects": 13.2}}, "below_which_half_of_the_heat_is_carried_by_relaxation_times_at_300_K": {"frequency_THz": {"pure": 1.7}, "free_path_nm": {"pure": 180}}, "mean_scattering_rates_of_phonons_at_300_K_per_ns": {"0.5 THz": {"by_the_defects": 0.0077, "by_their_mass_alone": 0.00027, "by_their_bonds_alone": 0.0075, "in_the_pure_crystal": 1.8}, "1 THz": {"by_the_defects": 0.17, "by_their_mass_alone": 0.0043, "by_their_bonds_alone": 0.17, "in_the_pure_crystal": 8.0}, "1.5 THz": {"by_the_defects": 1.5, "by_their_mass_alone": 0.022, "by_their_bonds_alone": 1.5, "in_the_pure_crystal": 21}, "2 THz": {"by_the_defects": 16, "by_their_mass_alone": 0.068, "by_their_bonds_alone": 16, "in_the_pure_crystal": 37}, "3 THz": {"by_the_defects": 68, "by_their_mass_alone": 0.43, "by_their_bonds_alone": 67, "in_the_pure_crystal": 130}, "4 THz": {"by_the_defects": 55, "by_their_mass_alone": 0.98, "by_their_bonds_alone": 56, "in_the_pure_crystal": 170}}}, "lowest_resonance": {"frequency_THz": 2.4}, "the_guest's_neighbours": [{"to": "2 Zn", "distance_Å": 1.9, "stretching_constant_eV_per_Å2": 0.0}, {"to": "1 Zn", "distance_Å": 1.92, "stretching_constant_eV_per_Å2": -0.2}, {"to": "1 Ga", "distance_Å": 2.69, "stretching_constant_eV_per_Å2": -0.5}], "O's_neighbours_in_the_pure_crystal": [{"to": "1 Ga", "distance_Å": 1.97, "stretching_constant_eV_per_Å2": 5.3}, {"to": "3 Zn", "distance_Å": 2.0, "stretching_constant_eV_per_Å2": 4.9}], "principal_stiffnesses_against_moving_that_atom_alone_eV_per_Å2": {"H": [2.5, 3.0, 3.2], "O in the pure crystal": [13.2, 13.2, 13.5]}}, "HSE06": {"mean_conductivity_at_300_K_without_free_carriers_W_per_m_K": {"pure": 25.5, "1e17 per cm³": 25.5, "1e18 per cm³": 25.4, "1e19 per cm³": 24.7, "1e20 per cm³": 21.1, "1e21 per cm³": 14.1}, "defects_per_cm3_that_lower_it_by": {"a tenth": 4.3e+19, "half": "over 1e21"}, "with_1e20_defects_per_cm3": {"fall_at_300_K_percent": 17, "added_thermal_resistivity_at_300_K_m_K_per_kW": 8.2, "conductivity_at_300_K_with_part_of_the_scattering_W_per_m_K": {"the change of mass alone": 25.4, "the change of the bonds alone": 21.0}, "other_conductivities_W_per_m_K": {"across c, at 300 K": {"pure": 28.7, "with_defects": 23.3}, "along c, at 300 K": {"pure": 19.1, "with_defects": 16.8}, "at 200 K": {"pure": 44.8, "with_defects": 34.2}, "at 400 K": {"pure": 17.8, "with_defects": 15.3}, "at 600 K": {"pure": 11.0, "with_defects": 9.96}, "with boundaries that limit free paths to 20 nm, at 300 K": {"pure": 5.88, "with_defects": 5.03}, "with boundaries that limit free paths to 100 nm, at 300 K": {"pure": 10.7, "with_defects": 8.35}, "with boundaries that limit free paths to 1000 nm, at 300 K": {"pure": 17.4, "with_defects": 13.5}}, "below_which_half_of_the_heat_is_carried_by_relaxation_times_at_300_K": {"frequency_THz": {"pure": 1.7}, "free_path_nm": {"pure": 180}}, "mean_scattering_rates_of_phonons_at_300_K_per_ns": {"0.5 THz": {"by_the_defects": 0.01, "by_their_mass_alone": 0.00025, "by_their_bonds_alone": 0.0098, "in_the_pure_crystal": 1.7}, "1 THz": {"by_the_defects": 0.21, "by_their_mass_alone": 0.004, "by_their_bonds_alone": 0.21, "in_the_pure_crystal": 8.2}, "1.5 THz": {"by_the_defects": 1.6, "by_their_mass_alone": 0.02, "by_their_bonds_alone": 1.7, "in_the_pure_crystal": 20}, "2 THz": {"by_the_defects": 13, "by_their_mass_alone": 0.058, "by_their_bonds_alone": 14, "in_the_pure_crystal": 35}, "3 THz": {"by_the_defects": 64, "by_their_mass_alone": 0.28, "by_their_bonds_alone": 63, "in_the_pure_crystal": 120}, "4 THz": {"by_the_defects": 56, "by_their_mass_alone": 0.99, "by_their_bonds_alone": 57, "in_the_pure_crystal": 170}}}, "lowest_resonance": {"frequency_THz": 2.6}, "the_guest's_neighbours": [{"to": "3 Zn", "distance_Å": 1.92, "stretching_constant_eV_per_Å2": -0.1}, {"to": "1 Ga", "distance_Å": 2.66, "stretching_constant_eV_per_Å2": -0.5}], "O's_neighbours_in_the_pure_crystal": [{"to": "1 Ga", "distance_Å": 1.97, "stretching_constant_eV_per_Å2": 4.7}, {"to": "3 Zn", "distance_Å": 2.0, "stretching_constant_eV_per_Å2": 4.9}], "principal_stiffnesses_against_moving_that_atom_alone_eV_per_Å2": {"H": [2.4, 3.2, 3.4], "O in the pure crystal": [13.5, 13.5, 13.7]}}, "PBEsol": {"mean_conductivity_at_300_K_without_free_carriers_W_per_m_K": {"pure": 23.3, "1e17 per cm³": 23.3, "1e18 per cm³": 23.2, "1e19 per cm³": 22.7, "1e20 per cm³": 19.5, "1e21 per cm³": 13.3}, "defects_per_cm3_that_lower_it_by": {"a tenth": 4.8e+19, "half": "over 1e21"}, "with_1e20_defects_per_cm3": {"fall_at_300_K_percent": 16, "added_thermal_resistivity_at_300_K_m_K_per_kW": 8.3, "conductivity_at_300_K_with_part_of_the_scattering_W_per_m_K": {"the change of mass alone": 23.2, "the change of the bonds alone": 19.4}, "other_conductivities_W_per_m_K": {"across c, at 300 K": {"pure": 26.2, "with_defects": 21.5}, "along c, at 300 K": {"pure": 17.5, "with_defects": 15.6}, "at 200 K": {"pure": 41.0, "with_defects": 31.9}, "at 400 K": {"pure": 16.3, "with_defects": 14.2}, "at 600 K": {"pure": 10.2, "with_defects": 9.28}, "with boundaries that limit free paths to 20 nm, at 300 K": {"pure": 5.48, "with_defects": 4.71}, "with boundaries that limit free paths to 100 nm, at 300 K": {"pure": 9.81, "with_defects": 7.8}, "with boundaries that limit free paths to 1000 nm, at 300 K": {"pure": 16.0, "with_defects": 12.7}}, "below_which_half_of_the_heat_is_carried_by_relaxation_times_at_300_K": {"frequency_THz": {"pure": 1.6}, "free_path_nm": {"pure": 190}}, "mean_scattering_rates_of_phonons_at_300_K_per_ns": {"0.5 THz": {"by_the_defects": 0.0081, "by_their_mass_alone": 0.0003, "by_their_bonds_alone": 0.0079, "in_the_pure_crystal": 1.9}, "1 THz": {"by_the_defects": 0.19, "by_their_mass_alone": 0.0047, "by_their_bonds_alone": 0.19, "in_the_pure_crystal": 8.4}, "1.5 THz": {"by_the_defects": 1.7, "by_their_mass_alone": 0.024, "by_their_bonds_alone": 1.8, "in_the_pure_crystal": 22}, "2 THz": {"by_the_defects": 20, "by_their_mass_alone": 0.077, "by_their_bonds_alone": 21, "in_the_pure_crystal": 40}, "3 THz": {"by_the_defects": 73, "by_their_mass_alone": 0.66, "by_their_bonds_alone": 72, "in_the_pure_crystal": 120}, "4 THz": {"by_the_defects": 48, "by_their_mass_alone": 1.0, "by_their_bonds_alone": 49, "in_the_pure_crystal": 190}}}, "lowest_resonance": {"frequency_THz": 2.5}, "the_guest's_neighbours": [{"to": "3 Zn", "distance_Å": 1.9, "stretching_constant_eV_per_Å2": 0.1}, {"to": "1 Ga", "distance_Å": 2.68, "stretching_constant_eV_per_Å2": -0.4}], "O's_neighbours_in_the_pure_crystal": [{"to": "1 Ga", "distance_Å": 1.97, "stretching_constant_eV_per_Å2": 4.8}, {"to": "3 Zn", "distance_Å": 2.0, "stretching_constant_eV_per_Å2": 4.7}], "principal_stiffnesses_against_moving_that_atom_alone_eV_per_Å2": {"H": [2.1, 2.9, 3.1], "O in the pure crystal": [12.5, 12.5, 12.8]}}}, "agreement": "At 300 K, 1e20 of these defects per cm³ lower the mean conductivity by 17% in r²SCAN, 17% in HSE06 and 16% in PBEsol. So the methods agree closely on the added resistivity, whose largest value is 1.02 times the smallest. Beside that of the O that it replaces, the guest's mean stiffness is 78% lower in r²SCAN, 78% lower in HSE06 and 78% lower in PBEsol. In every method the change of the bonds alone scatters more than that of mass. The lowest resonance is at 2.4 THz in r²SCAN, 2.6 THz in HSE06 and 2.5 THz in PBEsol.", "structure": {"host": {"cell_in_Å": {"r²SCAN": {"a": 3.317, "c": 25.809}, "HSE06": {"a": 3.313, "c": 25.837}, "PBEsol": {"a": 3.317, "c": 25.791}}, "sites_in_r²SCAN": [["Zn", "3a", 0.0, 0.0, -0.0004], ["In", "3a", 0.0, 0.0, 0.2153], ["Ga", "3a", 0.0, 0.0, 0.4313], ["O", "3a", 0.0, 0.0, 0.0973], ["O", "3a", 0.0, 0.0, 0.3548], ["O", "3a", 0.0, 0.0, 0.507], ["O", "3a", 0.0, 0.0, 0.9232]], "starting_structure": "a calculated one from the Materials Project"}, "the_guest's_place_in_r²SCAN_as_fractions_of_the_cell": [0.0, 0.0, 0.34], "nearby_atoms_in_r²SCAN_in_Å_from_the_guest_with_x_along_a_and_y_in_the_plane_of_a_and_b": [["H", 0.0, 0.0, 0.0], ["Zn", -1.64, 0.94, -0.18], ["Zn", 0.0, -1.89, -0.18], ["Zn", 1.65, 0.95, -0.19], ["Ga", 0.0, 0.0, 2.69], ["O", -1.56, 0.9, 2.23], ["O", 0.0, -1.8, 2.23], ["O", 1.56, 0.9, 2.23], ["O", -1.65, 0.95, -2.15], ["O", 0.0, -1.91, -2.15], ["O", 1.65, 0.95, -2.15], ["In", 0.0, 0.0, -3.24], ["O", 1.64, -2.85, 0.38], ["O", 1.65, 2.85, 0.38], ["O", -1.64, 2.84, 0.38], ["O", 3.29, 0.0, 0.38], ["O", -3.28, 0.0, 0.38], ["O", -1.64, -2.85, 0.38]]}, "notes": {"on all the methods": ["These values are for this defect alone, spread at random, with no clusters or precipitates. The higher concentrations may be far more than the crystal can dissolve.", "A charged defect comes with free carriers or with other defects that balance its charge, and their own scattering is left out, as is any heat that carriers conduct. For a shallow dopant, the free carriers can scatter more than the dopant does.", "The charge's pull on the ions is included only within the supercell. In 16 tests in r²SCAN, carrying it on to 11 Å by Coulomb's law typically raised the added resistivity by about 10% (from −4 to +21%), so it's probably a little low here, unless other charges screen that pull. The rates at the lowest frequencies typically rose by half, and at most nearly threefold, while some others fell. In 56 more tests it moved the lowest resonance by over 10% in about a tenth, and at most by a factor of two.", "Spin–orbit coupling is left out.", "In r²SCAN, the added resistivity at 1e20 per cm³ changes by 0.19% without the finest mesh of wavevectors, by relaxation times, and by 2.8% if the second neighbours' own force constants come from the strain alone.", "The real material's atoms are disordered, which scatters phonons strongly. This ordered model conducts much better, so a defect lowers its conductivity by a larger share.", "The pure crystal's own force constants and scattering rates were calculated once beforehand, in 1,491 core-hours, which the runs below leave out.", "VASP prints its BRMIX warning once in a charged cell's first, rough run, since that starts from neutral atoms' density. That one is harmless."]}, "run_times": ["r²SCAN relaxation in VASP (63 atoms): 1,575 s on 16 vCPUs (Intel Xeon).", "r²SCAN force constants in VASP, 3 runs (63 atoms): 1,101 to 3,611 s each on 16 vCPUs (Intel Xeon).", "the change in the force constants, and the supercell's stability, 4 runs: 2 to 3 s each on 4 vCPUs (AMD EPYC, Intel Xeon).", "r²SCAN relaxation in VASP, 2 runs (175 atoms): 1,097 to 2,017 s each on 32 vCPUs (AMD EPYC).", "r²SCAN force constants in VASP, 4 runs (175 atoms): 2,115 to 4,862 s each on 32 vCPUs (AMD EPYC, Intel Xeon).", "the T-matrix, and the Boltzmann equation in phono3py, 3 runs: 188 to 276 s each on 16 vCPUs (AMD EPYC, Intel Xeon).", "the scattering's phase shifts, for any resonances, 3 runs: 59 to 84 s each on 16 vCPUs (AMD EPYC).", "HSE06 relaxation in VASP (63 atoms): 1,285 s on 16 vCPUs (AMD EPYC).", "HSE06 force constants in VASP, 4 runs (63 atoms): 1,621 to 2,151 s each on 16 vCPUs (Intel Xeon).", "PBEsol relaxation in VASP (63 atoms): 325 s on 16 vCPUs (AMD EPYC).", "PBEsol force constants in VASP (63 atoms): 1,164 s on 16 vCPUs (AMD EPYC)."]}